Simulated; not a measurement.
{"formula": "Ac4Ir2S", "space_group": "R-3m", "property": "Mössbauer parameters", "of": {"nucleus": "193Ir"}, "method": {"name": "r²SCAN+rVV10", "program": "dft", "known_error": "These runs use's own PAW data, which differ from the ground state's."}, "notes": ["Spin–orbit coupling is left out, which can move the gradients at and beside Ir. In our tests it moved some heavy elements' by next to nothing, and Bi's in Bi₂Se₃ by over half."], "caution": "The crystal's structure or ground state is in some doubt; see the notes after the results.", "values": {"sites": {"Ir": {"isomer_shift_mm_per_s": 3.38, "quadrupole_splitting_mm_per_s": -0.4, "Vzz_1e21_V_per_m2": -2.61, "asymmetry": 0, "Vzz_axis": "along c"}}}, "structure": {"cell": {"a": 4.328, "c": 42.174}, "sites": [["Ac", "6c", 0, 0, 0.1235], ["Ac", "6c", 0, 0, 0.2867], ["Ir", "6c", 0, 0, 0.421], ["S", "3a", 0, 0, 0]], "relaxed_in": "r²SCAN+rVV10", "starting_structure": "a calculated one from the Alexandria database"}, "ground_state": {"method": "r²SCAN+rVV10", "program": "dft", "energy_above_hull_meV_per_atom": 0, "magnetic_order": "none"}, "notes_on_the_results": {"notes": ["The parameters are for atoms at rest. Velocities are for the γ ray of 73 keV. The splitting has the sign of eQVzz, for the ground level's tabulated quadrupole moment Q of +751 mb (Stone, IAEA, INDC(NDS)-0833, 2021).", "By Löwdin's projections in the DFT code, Ir's d orbitals hold 8.14 electrons, and dxy + dx²−y² − (dxz + dyz)/2 − dz² is −0.01, with z along the axis of Vzz. These counts move charge from anions to cations, so they compare only between sites with like neighbours, and to about 0.03 electron. A positive imbalance makes Vzz more positive, but uneven p orbitals, which aren't counted, often outweigh it.", "The isomer shift is against Ir metal, from the density at the nucleus by a straight line that is fitted to the measured shifts of 7 sites. So few sites make the known error itself unsure, and five of them are complex ions, which we calculated in salts of our own choice.", "The remaining notes are on the crystal's structure and ground state.", "The ground state's bands, in r²SCAN+rVV10, touch or overlap only slightly, and that functional can close a real gap."]}, "run_times": {"this_property": ["r²SCAN+rVV10 single point with electric field gradients (7 atoms, 2,000 k-points): 90 s on 4 vCPUs (Intel Xeon).", "r²SCAN+rVV10 single point with electric field gradients on a coarser k-mesh as a check (7 atoms, 1,024 k-points): 53 s on 4 vCPUs (Intel Xeon).", "r²SCAN+rVV10 single point (7 atoms, 432 k-points): 35 s on 4 vCPUs (Intel Xeon).", "Together these used 12 vCPU-minutes."]}}